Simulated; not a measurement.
{"formula": "SiC", "space_group": "F-43m", "property": "a first look at the phonon spectrum and its stability", "method": {"name": "harmonic phonons in a learned potential, starting from the crystal as relaxed in r²SCAN", "program": "the learned potential PET-OMat", "settings": {"potential": "PET-OMat"}, "run_in": "PET-OMat", "by_quantity": ["standard entropy: PET-OMat, harmonic, on a structure that the potential relaxed and DFT didn't, at 298 K", "heat capacity: PET-OMat, harmonic, at constant volume, on a structure that the potential relaxed and DFT didn't, at 298 K", "highest phonon at Γ without LO–TO splitting: PET-OMat, harmonic, on a structure that the potential relaxed and DFT didn't"], "in_general": "The potential, and not DFT, relaxes the crystal. Force constants come from moving each atom in a supercell. A potential has no electric fields or spins, so the LO–TO splitting is missing. In PET-MAD, 14 of 217 non-magnetic crystals known at room temperature have imaginary modes, and nine in ten of the stable ones' entropies lie within 8% of measured ones (CRC Handbook; Robie and Hemingway, 1995). The potential gives the forces, and no DFT is run. Our own scripts relax the crystal, and find the force constants and frequencies at the calculated wavevectors. phonopy interpolates, and the scripts sum over its modes."}, "notes": ["Dispersion: every mode's frequency in cm⁻¹ along three lines from Γ, in the reciprocal axes of the conventional cell, up to the wave that doubles the primitive cell. A point with * is interpolated."], "structure": {"cell": {"a": 4.356}, "sites": [["Si", "4a", 0, 0, 0], ["C", "4c", 0.25, 0.25, 0.25]], "relaxed_in": "r²SCAN", "starting_structure": "a measured one from the Crystallography Open Database"}, "values": {"has_no_imaginary_phonon_by_a_learned_potential": true, "lowest_optical_phonon_at_Γ_(negative_if_imaginary)_by_a_learned_potential_in_cm⁻¹": 777, "highest_phonon_at_Γ_without_the_LO_shift_by_a_learned_potential_in_cm⁻¹": 777, "lowest_phonon_among_the_waves_that_double_the_cell_(negative_if_imaginary)_by_a_learned_potential_in_cm⁻¹": 258, "most_imaginary_phonon_(negative_or_0_if_there_is_none)_by_a_learned_potential_in_cm⁻¹": 0, "top_of_the_phonon_spectrum_by_a_learned_potential_in_cm⁻¹": 926, "mean_phonon_frequency_by_a_learned_potential_in_cm⁻¹": 582, "ratio_of_the_lowest_phonon_gap's_upper_edge_to_its_lower_(1_if_there_is_no_gap)_by_a_learned_potential": 1.14, "zero-point_energy_by_a_learned_potential_in_meV_per_atom": 108.3, "vibrational_entropy_at_298_K_by_a_learned_potential_in_J/(K·mol_of_atoms)": 8.6, "harmonic_heat_capacity_at_298_K_by_a_learned_potential_in_J/(K·mol_of_atoms)": 13.7}, "notes_on_the_results": {"notes": ["Harmonic phonons in the learned potential PET-OMat, which learned PBE, from moving each atom in a supercell at least 15 Å across. The potential itself relaxed the crystal, to 10.48 Å³ per atom, and every value here is for that structure, which DFT didn't relax. The potential has no electric fields, so a polar insulator's LO–TO splitting is missing, and the top of its spectrum may be too low.", "Stability: no mode is imaginary at the wavevectors that were calculated, and the interpolation finds none between them, though it can miss a weak instability to a uniform strain.", "At Γ the optical modes are at 777 (×3) cm⁻¹. The whole spectrum's top is 926 cm⁻¹.", "On the zone's boundary, where a wave doubles the cell, the lowest mode at each point is 258 cm⁻¹ at L and 362 cm⁻¹ at X. The softest has 74% of its kinetic energy on Si and 26% on C, and moves the atoms mostly across the wavevector. Si moves furthest.", "Branches, with each element's share of their kinetic energy: 3 from 0 to 627 cm⁻¹ (83% Si, 17% C); 3 from 717 to 926 cm⁻¹ (83% C, 17% Si). The gap between them is 90 cm⁻¹ wide, and the frequency of its upper edge is 1.14 times that of its lower edge.", "The mean frequency is 582 cm⁻¹. By element it is 455 for Si and 709 for C. At 298 K the root-mean-square displacement along one axis is 0.050 Å for Si and 0.055 Å for C.", "The zero-point energy is 108.3 meV per atom, and the vibrational free energy, with it, is 99 meV per atom at 298 K, 52 at 600 K and −60 at 1000 K. At 298 K the entropy is 8.6 and the heat capacity at constant volume 13.7 J/(K·mol of atoms), which is 55% of 3R. These leave out anharmonicity, thermal expansion and any part of the electrons or spins.", "Along (ζ, 0, 0), ζ = 0: 0 (×3), 777 (×3); ζ = 1/4*: 167 (×2), 200, 780 (×2), 870; ζ = 1/2: 270 (×2), 398, 759 (×2), 895; ζ = 3/4*: 337 (×2), 553, 748 (×2), 839; ζ = 1: 362 (×2), 627, 741 (×2), 800.", "Along (ζ, ζ, 0), ζ = 0: as above; ζ = 1/4: 165, 220, 301, 764, 772, 921; ζ = 1/2: 287, 391, 477, 744, 764, 851; ζ = 3/4: 347, 443, 559, 733, 739, 827; ζ = 1: 362 (×2), 627, 741 (×2), 800.", "Along (ζ, ζ, ζ), ζ = 0: as above; ζ = 1/8*: 122 (×2), 205, 776 (×2), 866; ζ = 1/4*: 198 (×2), 380, 770 (×2), 909; ζ = 3/8*: 240 (×2), 538, 759 (×2), 836; ζ = 1/2: 258 (×2), 597, 752 (×2), 813."]}, "run_times": {"this_calculation": ["The learned potential PET-OMat, relaxation, and finite-displacement phonons in a supercell (256 atoms, 12 displacements): 19 s on 4 vCPUs (AMD EPYC).", "phonopy, phonon spectrum and thermal properties from given force constants (2 atoms): 2 s on 4 vCPUs (AMD EPYC).", "phonopy, phonon dispersion from given force constants (2 atoms): 2 s on 4 vCPUs (AMD EPYC).", "Together these used 92 vCPU-seconds."]}}